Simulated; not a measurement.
{"formula": "Bi2Se2S", "space_group": "R3m", "property": "Pockels effect", "method": {"name": "r²SCAN perturbation theory for χ⁽²⁾, the Raman tensors and the Born charges, and r²SCAN+rVV10 finite displacements for the vibrations at Γ, in a clamped cell at 0 K and at low optical frequency", "program": "The DFT code, with our own scripts for combining those by Veithen, Gonze and Ghosez's formula", "known_error": "In our tests on three crystals whose gaps in r²SCAN are under 1.5 eV, CdSe's r was 0.9 times the measured one, GaAs's 1.4 times, and CuCl's had the wrong sign."}, "notes": ["r is in Voigt's notation, with x along a and z along c. Symmetry gives the entries that aren't listed, and all change sign in the inverted crystal.", "Each largest value is over all polarisations of the light and directions of the field. The field's sense, which isn't given, is the one that makes r positive, and its parts' signs follow that.", "A field E changes the refractive index n by −n³rE/2.", "If spin–orbit coupling, which this response leaves out, makes the real gap narrower than r²SCAN's is without it, the electrons' response is probably larger, and if it closes or inverts the gap these values don't hold.", "Where a cation has a lone pair, as Pb, Bi and Sn can, r²SCAN can greatly overstate the polar distortion, as it did in PbTiO₃ and Sn₂P₂S₆.", "The tests that give the known error had no compound of Bi.", "The remaining notes are on the crystal's structure and ground state.", "The ground state's two gaps alone don't show whether spin–orbit coupling has inverted the bands.", "Without spin–orbit coupling, the gap in r²SCAN+rVV10 of a compound of Pb, Bi or Po can be far wider than the real one, as it is in PbTe and Bi₂Te₃.", "With spin–orbit coupling a gap in r²SCAN+rVV10 is usually too narrow, unless the bands are inverted, so it needn't be nearer the real one than the gap without."], "values": {"largest_r_pm_per_V": 3.97, "largest_n3r_pm_per_V": 134, "largest_n3r_over_the_permittivity_along_the_field_pm_per_V": 9.7, "of_the_largest_r": {"light_polarised": "along c", "field": "along c", "electrons_part_pm_per_V": 1.52, "ions_part_pm_per_V": 2.45, "clamped_permittivity_along_the_field": 12.6, "vibrations_that_give_most": [{"frequency_cm-1": 242, "part_pm_per_V": 2.02, "kinetic_energy": "86% on S and 12% on Bi"}, {"frequency_cm-1": 182, "part_pm_per_V": -1.29, "kinetic_energy": "69% on Se and 29% on Bi"}, {"frequency_cm-1": 78, "part_pm_per_V": 1.08, "kinetic_energy": "77% on Bi and 16% on Se"}]}, "of_the_largest_n3r": {"light_polarised": "at θ = 46° from z and φ = −30° from x", "field": "at θ = 43° from z and φ = −30° from x", "refractive_index": 3.513, "r_pm_per_V": 3.1, "electrons_part_pm_per_V": 2.38, "ions_part_pm_per_V": 0.72, "vibrations_that_give_most": [{"frequency_cm-1": 194, "part_pm_per_V": 1.78, "kinetic_energy": "86% on S"}, {"frequency_cm-1": 80, "part_pm_per_V": -1.5, "kinetic_energy": "66% on Se and 28% on Bi"}]}, "r_pm_per_V": {"r33": -3.97, "r51": -2.0, "r13": -0.65, "r22": -0.2}, "electrons_parts_pm_per_V": {"r33": -1.52, "r51": -1.47, "r13": -0.88, "r22": -1.46}, "ions_parts_pm_per_V": {"r33": -2.45, "r51": -0.52, "r13": 0.23, "r22": 1.26}, "refractive_indices_for_light_polarised": {"across c": 4.053, "along c": 3.131}}, "structure": {"cell": {"a": 4.104, "c": 28.899}, "sites": [["Bi", "3a", 0, 0, 0], ["Bi", "3a", 0, 0, 0.1981], ["Se", "3a", 0, 0, 0.3876], ["Se", "3a", 0, 0, 0.5985], ["S", "3a", 0, 0, 0.8168]], "relaxed_in": "r²SCAN+rVV10", "starting_structure": "a calculated one from the Open Quantum Materials Database"}, "ground_state": {"method": "r²SCAN+rVV10", "program": "dft", "energy_above_hull_meV_per_atom": 23, "magnetic_order": "none"}, "notes_on_the_results": {"notes": ["The electrons' response keeps r²SCAN's own gap, which is about 0.9 eV on its k-mesh, though a mesh can miss the band edges. The cell is clamped, as above its acoustic resonances, so the part that a piezoelectric strain adds is left out.", "The ratio of n³r to the clamped permittivity along the field is largest for about the same light and field as r.", "The remaining notes are on the crystal's structure and ground state.", "The crystal lies 23 meV per atom above another structure of this formula, one built by analogy with a form of Bi₂Te₂S, in space group R-3m."]}, "run_times": {"this_property": ["r²SCAN DFPT Raman tensors and χ⁽²⁾ with their ground state (5 atoms, 6×6×6 k-mesh, 12×12×12 k-mesh for the density and further k-points of its own for the field's response): 4.9 min on 16 vCPUs (AMD EPYC).", "r²SCAN+rVV10 finite-difference Γ-point phonons with their ground state (5 atoms, 200 k-points): 34 s on 16 vCPUs (AMD EPYC).", "r²SCAN DFPT permittivity and Born charges with their ground state (5 atoms, 200 k-points, 675-point k-mesh for the density and further k-points of its own for the field's response): 57 s on 16 vCPUs (AMD EPYC).", "Together these used 1.7 vCPU-hours."]}}